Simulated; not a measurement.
{"formula": "Rb2KNbOF5", "space_group": "I4mm", "property": "electric field gradients and quadrupole couplings", "method": {"name": "r²SCAN", "program": "dft", "known_error": "In our tests on 74 crystals, none a known magnet or with a U, 83 quadrupole couplings lay typically 10% from the measured ones, but small ones can be far off, and in four salts with nearly degenerate d orbitals Fe's Mössbauer splittings were mostly 1.6 to 3 times too large."}, "notes": ["The gradients are for atoms at rest. Vzz is the tensor's principal value of largest size. A coupling is the size of eQVzz/h, for the isotope's tabulated quadrupole moment Q (Stone, IAEA, INDC(NDS)-0833, 2021). A site's number counts its element's sites in the structure's order.", "The gradients are those of the magnetic state, whose order, uneven filling of the orbitals or slight distortion can give a site a gradient or an asymmetry that the structure's symmetry forbids. Where it makes a site's atoms differ, the largest is given. An NQR line leaves out the hyperfine field of that order, which would split it.", "The remaining notes are on the crystal's structure and ground state.", "r²SCAN can choose the wrong magnetic order, or give one to a crystal that really has none."], "caution": "The crystal's structure or ground state is in some doubt; see the notes after the results.", "values": {"sites": {"Rb": {"Vzz_1e21_V_per_m2": 1.31, "asymmetry": 0.47, "isotope": "87Rb", "quadrupole_coupling_size_MHz": 4.24, "highest_NQR_line_MHz": 2.2}, "K": {"Vzz_1e21_V_per_m2": -0.46, "asymmetry": 0.0, "isotope": "39K", "quadrupole_coupling_size_MHz": 0.675, "highest_NQR_line_MHz": 0.337}, "Nb": {"Vzz_1e21_V_per_m2": -0.48, "asymmetry": 0.0, "Vzz_axis": "along c (towards a neighbouring O)", "isotope": "93Nb", "quadrupole_coupling_size_MHz": 3.75, "highest_NQR_line_MHz": 0.625}, "O": {"Vzz_1e21_V_per_m2": -5.2, "asymmetry": 0.0, "isotope": "17O", "quadrupole_coupling_size_MHz": 3.22, "highest_NQR_line_MHz": 0.965}, "F1": {"Vzz_1e21_V_per_m2": 1.58, "asymmetry": 0.0}, "F2": {"Vzz_1e21_V_per_m2": 4.61, "asymmetry": 0.28}}}, "structure": {"cell": {"a": 6.43, "c": 9.048}, "sites": [["Rb", "4b", 0, 0.5, 0], ["K", "2a", 0, 0, 0.2377], ["Nb", "2a", 0, 0, 0.7514], ["O", "2a", 0, 0, 0.9482], ["F", "2a", 0, 0, 0.516], ["F", "8c", 0.2251, 0.2251, 0.7203]], "relaxed_in": "r²SCAN", "starting_structure": "a calculated one from the Alexandria database"}, "ground_state": {"method": "r²SCAN", "program": "dft", "energy_above_hull_meV_per_atom": 27, "magnetic_order": "ferromagnetic", "kind_of_order_is_decided_in_this_method": false}, "notes_on_the_results": {"notes": ["By Löwdin's projections, Nb's d orbitals hold 3.18 electrons, and dxy + dx²−y² − (dxz + dyz)/2 − dz² is +0.40, with z along the axis of Vzz. These counts move charge from anions to cations, so they compare only between sites with like neighbours, and to about 0.03 electron. A positive imbalance makes Vzz more positive, but uneven p orbitals, which aren't counted, often outweigh it.", "The remaining notes are on the crystal's structure and ground state.", "The magnetic order is undecided, since the lowest states are too close to rank with confidence.", "The gap depends on the order: in r²SCAN and on the same k-points, another state, with opposed spins and no net moment, has a gap that is 0.06 eV wider.", "Without a U, the gap in r²SCAN of a compound with moments on an open d shell can be several times too narrow."]}, "run_times": {"this_property": ["r²SCAN single point with electric field gradients (10 atoms, 192 k-points, spin-polarised): 27 s on 4 vCPUs (Intel Xeon).", "r²SCAN single point (10 atoms, 192 k-points, spin-polarised): 32 s on 4 vCPUs (Intel Xeon).", "Together these used 3.9 vCPU-minutes."]}}